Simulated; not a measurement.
{"formula": "BiVO4", "space_group": "I4_1/a", "property": "the gap, split-off energies, and Rashba and valley splittings of an insulator", "method": {"name": "a study of the band edges with spin–orbit coupling, starting from the crystal as relaxed in r²SCAN", "program": "dft", "settings": {"functional": "r2SCAN"}, "run_in": "r²SCAN with spin–orbit coupling", "as_run": ["The DFT code calculated the crystal again in r²SCAN with spin–orbit coupling, self-consistently and with no atom moved."], "in_general": "The DFT code finds the band edges self-consistently with spin–orbit coupling, on the ground state's structure. A Rashba or other linear coefficient is half the slope at which the spins' branches part, from where time reversal joins them. In r²SCAN, split-off energies lie typically 5% under the measurements in Carrier and Wei (arXiv:cond-mat/0403409). One giant Rashba splitting matches Sakano's photoemission (arXiv:1205.3005). The gaps are too narrow. The DFT code gives the levels and spins. Our own scripts take their differences and slopes, and take the crystal field out of a split-off energy by Hopfield's model."}, "notes": ["The DFT code calculated the crystal again in r²SCAN with spin–orbit coupling, self-consistently and with no atom moved.", "The crystal has an inversion, which with time reversal keeps every level twofold, so no band's spins are split."], "structure": {"origin_choice": 2, "cell": {"a": 5.121, "c": 11.624}, "sites": [["Bi", "4a", 0, 0.25, 0.125], ["V", "4b", 0, 0.25, 0.625], ["O", "16f", 0.1391, -0.001, 0.2963]], "relaxed_in": "r²SCAN", "starting_structure": "a calculated one from the Materials Project"}, "values": {"band_gap_with_spin–orbit_coupling_in_r²SCAN_in_eV": 2.28, "split-off_energy_of_the_valence_edge_in_r²SCAN_in_eV": null, "spin_splitting_at_the_valence_edge_in_r²SCAN_in_meV": 0, "linear_coefficient_of_the_valence_edge's_spin_splitting_in_r²SCAN_in_eV_Å": 0, "share_of_Rashba's_pattern_in_the_valence_edge's_spins_in_r²SCAN_in_%": 0, "share_of_the_valence_edge's_spins_on_one_axis_in_r²SCAN_in_%": null, "overall_share_of_the_valence_edge's_spins_on_one_axis_in_r²SCAN_in_%": null, "split-off_energy_of_the_conduction_edge_in_r²SCAN_in_eV": null, "spin_splitting_at_the_conduction_edge_in_r²SCAN_in_meV": 0, "linear_coefficient_of_the_conduction_edge's_spin_splitting_in_r²SCAN_in_eV_Å": 0, "share_of_Rashba's_pattern_in_the_conduction_edge's_spins_in_r²SCAN_in_%": 0, "share_of_the_conduction_edge's_spins_on_one_axis_in_r²SCAN_in_%": null, "overall_share_of_the_conduction_edge's_spins_on_one_axis_in_r²SCAN_in_%": null, "valley_splitting_of_the_valence_edge_in_r²SCAN_in_meV": 0}, "notes_on_the_results": {"notes": ["Band gap with the coupling: 2.28 eV, indirect, from a point near k = (0.33, 0.35, 0.02) to a point near k = (0.08, 0.49, 0.01), against 2.42 eV without it. At the conduction edge's k-point the direct gap is only 96 meV wider. Here k is in the reciprocal axes of the conventional cell.", "Without the coupling, neither edge is a threefold level that lies clear of the other bands, so no split-off energy is given."]}, "run_times": {"this_calculation": ["r²SCAN+SOC single point with band energies (12 atoms, 75 k-points, with a search for the band edges over many further k-points): 9 s on 16 vCPUs (Intel Xeon)."]}}